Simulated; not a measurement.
{"formula": "Zr2Ru5GeB2", "space_group": "P4/mbm", "property": "band gap", "method": {"name": "HSE06, without phonons or spin–orbit coupling", "program": "dft", "known_error": "In our tests HSE06 closed several narrow gaps, of up to 0.3 eV, and an optical one of 0.75 eV. A zero can also be false where the real crystal has a lower symmetry."}, "structure": {"cell": {"a": 9.329, "c": 3.054}, "sites": [["Zr", "4g", 0.1752, 0.6752, 0], ["Ru", "2c", 0, 0.5, 0.5], ["Ru", "8j", 0.0696, 0.2142, 0.5], ["Ge", "2a", 0, 0, 0], ["B", "4g", 0.3765, 0.8765, 0]], "relaxed_in": "r²SCAN", "starting_structure": "a calculated one from the Alexandria database"}, "values": {"band_gap_eV": 0.0}, "ground_state": {"method": "r²SCAN", "program": "dft", "energy_above_hull_meV_per_atom": 0, "band_gap_eV": 0.0, "magnetic_order": "none"}, "run_times": {"this_property": ["HSE06 single point with band energies (20 atoms, 81 k-points, bands at 12 k-points): 1.9 min on 16 vCPUs (Intel Xeon)."]}}